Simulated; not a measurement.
{"formula": "Al(OH)3", "space_group": "P2_1/c", "property": "band gap under pressure", "method": {"name": "r²SCAN+rVV10, from cells of slightly less and more volume with the shape and atoms relaxed, at 0 K", "program": "dft", "known_error": "In our tests of r²SCAN on nine mostly stiff crystals without moments, the gap's dE/d ln V was on average 1.0 eV from the measured one and its dE/dP 7 meV per GPa, though a soft crystal's error per GPa can be many times that."}, "notes": ["Its molecules, chains or layers are only weakly bound to one another, so the modulus, and any slope per GPa, is rough.", "The remaining notes are on the crystal's structure and ground state.", "A real form can lie above another if it is made at high pressure or temperature. DFT can also misrank two forms, as r²SCAN puts rutile above anatase, and hcp Co above bcc.", "The gap in r²SCAN+rVV10 is typically 20 to 30% too narrow, by our tests."], "structure": {"cell": {"a": 8.594, "b": 5.033, "c": 12.424, "beta": 129.73}, "sites": [["Al", "4e", 0.163, 0.0254, 0.4978], ["Al", "4e", 0.33, 0.5327, 0.4979], ["O", "4e", 0.0929, 0.7177, 0.393], ["O", "4e", 0.1061, 0.6361, 0.1061], ["O", "4e", 0.21, 0.2188, 0.3873], ["O", "4e", 0.2734, 0.152, 0.1047], ["O", "4e", 0.4117, 0.6329, 0.3916], ["O", "4e", 0.4275, 0.6439, 0.1038], ["H", "4e", -0.0036, 0.7209, 0.2908], ["H", "4e", 0.1759, 0.0531, 0.1043], ["H", "4e", 0.2038, 0.611, 0.2072], ["H", "4e", 0.2993, 0.1403, 0.3742], ["H", "4e", 0.4365, 0.6817, 0.8853], ["H", "4e", 0.4857, 0.1593, 0.2941]], "relaxed_in": "r²SCAN+rVV10", "starting_structure": "a measured one from the Crystallography Open Database"}, "values": {"gap_slope_with_pressure_meV_per_GPa": 87.3, "gap_slope_with_log_volume_eV": -5.4, "least_direct_gap_slope_with_log_volume_eV": -5.04, "hydrostatic_bulk_modulus_GPa": 61.9}, "measured": ["Measured on Al(OH)3 (phase not stated): bulk modulus 49 GPa."], "ground_state": {"method": "r²SCAN+rVV10", "program": "dft", "energy_above_hull_meV_per_atom": 12, "band_gap_eV": 5.87, "magnetic_order": "none"}, "notes_on_the_results": {"notes": ["With 2% less and more volume (steps of 0.02 in ln V), and the shape and atoms relaxed, the pressure changes by +1.31 and −1.17 GPa, which is a bulk modulus of 61.9 GPa. Each 1% of volume changes a by 0.28%, b by 0.26% and c by 0.62%, and the angles too.", "The r²SCAN+rVV10 gap changes by +110 meV when squeezed and by −106 meV when stretched, so dE/d ln V is −5.40 eV and dE/dP is 87.3 meV per GPa.", "The least direct gap changes by +103 meV when squeezed and by −99 meV when stretched, so its dE/d ln V is −5.04 eV and its dE/dP is 81.4 meV per GPa.", "The remaining notes are on the crystal's structure and ground state.", "The crystal lies 12 meV per atom above another structure of this formula, one from the Materials Project in space group P2_12_12_1."]}, "run_times": {"this_property": ["r²SCAN+rVV10 relaxation in a fixed cell, 9 runs (56 atoms, 90 k-points): from 12 s (2 steps) to 62 s (5 steps) on 16 vCPUs, summing to 5.6 min.", "r²SCAN+rVV10 single point with band energies, 3 runs (56 atoms, 24 k-points, bands at 35 k-points): 13 to 18 s each on 16 vCPUs (Intel Xeon), summing to 45 s.", "Together these used 1.7 vCPU-hours."]}}